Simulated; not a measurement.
{"formula": "Sc6RhGa5", "space_group": "Cmmm", "property": "relaxed structure and formation energy", "method": {"name": "r²SCAN", "program": "dft", "known_error": "On alloys and other crystals with few anions or none in our tests, it missed measured formation enthalpies by 0.05 eV per atom and volumes by 1.5% on average. Its competing phases and elements may have used any of our builds. Put on one zero, their energies agreed within 0.13 meV per atom in nine of ten, but about one magnetic run in fifty ended in another state."}, "notes": ["A learned potential took the relaxation's first steps, and DFT finished it. No distortion of lower symmetry was looked for, except any that an order of spins or orbitals brings, so the crystal may be unstable against one.", "The hull is built from a list of measured and predicted phases of these elements, in the same method. Most of those were relaxed by a learned potential and then loosely by DFT, which in a few left the potential's cell as it was.", "In our tests the cohesive energies of 22 transition metals missed by 0.4 eV per atom on average, and a compound carries its elements' errors in proportion.", "The states at the Fermi level are averaged over about 0.1 eV.", "A label such as Sc1 counts that element's sites, in the structure's order.", "The formation energy is relative to hcp Sc (ferromagnetic in r²SCAN, unlike the real metal; the moments lower that metal by about 40 meV per Sc atom), fcc Rh and α-Ga.", "Our list of phases has no other structure of this formula, so none was compared."], "values": {"formation_energy_eV_per_atom": -0.707, "energy_above_hull_meV_per_atom": 41, "cohesive_energy_eV_per_atom": 4.36, "band_gap_eV": 0.0, "states_at_fermi_level_per_eV_per_atom": 0.39, "unenhanced_sommerfeld_coefficient_mJ_per_K2_per_mol_of_atoms": 0.92, "density_g_per_cm3": 5.45, "volume_Å3_per_atom": 18.3, "magnetic_order": "none", "dimensions_of_bonding": 3, "is_polar": false, "nearest_neighbours_Å": {"Sc–Rh": 2.83, "Sc–Ga": 2.84}, "neighbours": {"Sc1": "6 Ga (2 at 2.84, 2 at 2.88 and 2 at 2.92 Å), 2 Rh at 2.87 Å and 6 Sc (1 at 3.29, 4 at 3.30 and 1 at 3.32 Å)", "Sc2": "1 Rh at 2.83 Å, 7 Ga at 2.86 to 2.92 Å and 6 Sc at 3.24 to 3.38 Å", "Rh": "8 Sc (4 at 2.83 and 4 at 2.87 Å) and 6 Ga at 3.30 Å", "Ga1": "8 Sc (4 at 2.87 and 4 at 2.88 Å) and 2 Rh at 3.30 Å", "Ga2": "8 Sc (2 at 2.84, 4 at 2.86 and 2 at 2.92 Å), 2 Rh at 3.30 Å and 4 Ga (2 at 3.31 and 2 at 3.39 Å)", "Ga3": "8 Sc (2 at 2.88, 4 at 2.90 and 2 at 2.92 Å) and 6 Ga (2 at 3.26, 2 at 3.31 and 2 at 3.36 Å)"}, "lowest_mixture_of_other_formulas": [{"formula": "ScGa", "space_group": "Cmcm", "share_of_atoms": 0.833, "formation_energy_eV_per_atom": -0.683, "structure_is_from": "the Materials Project"}, {"formula": "ScRh", "space_group": "Pm-3m", "share_of_atoms": 0.167, "formation_energy_eV_per_atom": -1.075, "structure_is_from": "the Materials Project"}], "energy_above_that_mixture_meV_per_atom": 41}, "structure": {"cell": {"a": 4.709, "b": 14.117, "c": 6.609}, "sites": [["Sc", "4k", 0, 0, 0.2492], ["Sc", "8n", 0, 0.3358, 0.2452], ["Rh", "2b", 0.5, 0, 0], ["Ga", "2c", 0.5, 0, 0.5], ["Ga", "4i", 0, 0.1636, 0], ["Ga", "4j", 0, 0.17, 0.5]], "relaxed_in": "r²SCAN", "before_relaxation": {"source": "a calculated one from the Alexandria database", "space_group": "Cmmm", "cell": {"a": 4.73, "b": 14.187, "c": 6.627}, "sites": [["Sc", "4k", 0, 0, 0.2491], ["Sc", "8n", 0, 0.3355, 0.2459], ["Rh", "2b", 0.5, 0, 0], ["Ga", "2c", 0.5, 0, 0.5], ["Ga", "4i", 0, 0.1638, 0], ["Ga", "4j", 0, 0.1696, 0.5]]}}, "notes_on_the_results": {"notes": ["The relaxed crystal is itself among the listed phases, one from Alexandria.", "No lower state came from starting with parallel or opposed spins."]}, "run_times": {"relaxation_and_ground_state": ["The learned potential PET-MAD, first guess at the structure, which DFT may not use (12 atoms): 11 s on 4 vCPUs (AMD EPYC).", "r²SCAN single point, 7 runs (12 atoms): from 12 s (144 k-points, light settings) to 24 s (144 k-points, spin-polarised, light settings) on 4 vCPUs (AMD EPYC), summing to 2.2 min.", "r²SCAN single point, 5 runs: from 12 s (12 atoms, 432 k-points) to 29 s (24 atoms, 72 k-points, spin-polarised, light settings) on 16 vCPUs (AMD EPYC), summing to 1.8 min.", "r²SCAN relaxation (12 atoms, 200 k-points, 5 steps): 9 s on 16 vCPUs (AMD EPYC).", "r²SCAN single point with band energies (12 atoms, 192 k-points, bands at 188 k-points): 15 s on 16 vCPUs (AMD EPYC).", "Together these used 44 vCPU-minutes."]}}